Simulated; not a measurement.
{"formula": "CaAl2Si2O7(OH)2·H2O", "space_group": "Cmcm", "property": "relaxed structure and ground state", "method": {"name": "revPBE+D3", "program": "dft", "in_general": "The crystal is relaxed with density functional theory in a plane-wave PAW code, using revPBE+D3, with spin. That is revPBE, a GGA functional, with the D3(BJ) correction for dispersion forces. DFT starts from a learned potential's guess (PET-MAD or PET-OMat) where that lies near the starting structure, and from the starting structure too where the guess goes far. A few collinear magnetic orders are tried wherever a moment survives, and the relaxation keeps the starting symmetry unless such an order lowers it. All this is at 0 K, for perfectly ordered crystals, without zero-point energy, spin–orbit coupling or a Hubbard U."}, "values": {"volume_Å3_per_atom": 8.95, "density_g_per_cm3": 3.07, "formation_energy_eV_per_atom": -2.338, "band_gap_eV": 5.43, "least_direct_gap_eV": 5.43, "magnetic_order": "none"}, "structure": {"cell": {"a": 5.838, "b": 8.837, "c": 13.188}, "sites": [["Ca", "4c", 0, 0.1637, 0.25], ["Al", "8d", 0.25, 0.25, 0], ["H", "8f", 0, 0.0331, 0.5644], ["H", "8f", 0, 0.1672, 0.6879], ["Si", "8f", 0, 0.4823, 0.6327], ["O", "4c", 0, 0.4477, 0.25], ["O", "4c", 0, 0.8936, 0.25], ["O", "8f", 0, 0.1417, 0.5528], ["O", "8f", 0, 0.3605, 0.0642], ["O", "16h", 0.2312, 0.3815, 0.6162]], "relaxed_in": "revPBE+D3", "starting_structure": "a measured one from the Crystallography Open Database", "before_relaxation": {"space_group": "Cmcm", "cell": {"a": 5.85, "b": 8.79, "c": 13.122}, "sites": [["Ca", "4c", 0, 0.1667, 0.25], ["Al", "8d", 0.25, 0.25, 0], ["H", "8f", 0, 0.0383, 0.561], ["H", "8f", 0, 0.1623, 0.6886], ["Si", "8f", 0, 0.4807, 0.6328], ["O", "4c", 0, 0.4504, 0.25], ["O", "4c", 0, 0.8899, 0.25], ["O", "8f", 0, 0.1382, 0.5477], ["O", "8f", 0, 0.3629, 0.0648], ["O", "16h", 0.2273, 0.3785, 0.617]]}}, "measured": ["Measured at 295 K: a = 5.850 Å, b = 8.790 Å and c = 13.122 Å (Kolesov et al., European Journal of Mineralogy, 2007; COD 9010839). The relaxed volume is 0.8% larger. In the measured cell, the relaxed fractional coordinates put every atom within 0.08 Å of its measured place."], "notes_on_the_results": {"notes": ["Relaxed CaAl₂Si₂O₇(OH)₂·H₂O: space group Cmcm, 38 atoms in the primitive cell, 8.95 Å³ per atom, 3.07 g/cm³", "Neighbours: Ca has 8 O (6 at 2.39 to 2.51 and 2 at 3.00 Å) [4 more O at 3.49 to 3.56 Å]. Al has 6 O (2 at 1.88, 2 at 1.93 and 2 at 1.95 Å) [AlO₆ octahedron, angles 80 to 100°]. H1 has 1 O at 0.97 Å, and faces 2 O at 2.17 Å (O–H···O 131°). H2 has 1 O at 0.98 Å, and faces 1 O at 1.80 Å (O–H···O 140°). Si has 4 O (2 at 1.63, 1 at 1.66 and 1 at 1.67 Å) [SiO₄ tetrahedron, angles 101 to 113°]. O1 has 2 Si at 1.67 Å (136° apart) and 1 Ca at 2.51 Å. O2 has 2 H at 0.98 Å (113° apart) and 1 Ca at 2.39 Å. O3 has 1 H at 0.97 Å and 2 Al at 1.88 Å (Al–O–Al 102°). O4 has 1 Si at 1.66 Å, 2 Al at 1.95 Å and 1 Ca at 3.00 Å. O5 has 1 Si at 1.63 Å, 1 Al at 1.93 Å (Si–O–Al 119°) and 1 Ca at 2.40 Å. The shortest Al–Al distance is 2.92 Å, Al–Si 3.07 Å, Si–Si 3.09 Å, Ca–Si 3.49 Å and Ca–Al 3.69 Å.", "Formation energy: −2.338 eV per atom, from fcc Ca (space group Fm-3m), fcc Al (space group Fm-3m), H₂ molecules, Si (space group Fd-3m) and O₂ molecules.", "Magnetism: no moments survive from a start with parallel spins.", "Band gap (revPBE+D3): 5.43 eV, direct, at Γ."]}, "run_times": {"this_calculation": ["The learned potential PET-MAD, first guess at the structure, which DFT may not use (38 atoms): 12 s on 4 vCPUs (Intel Xeon).", "revPBE+D3 single point (38 atoms, 30 k-points, spin-polarised): 17 s on 4 vCPUs (AMD EPYC).", "revPBE+D3 single point (38 atoms, 147 k-points): 5 s on 16 vCPUs (AMD EPYC).", "revPBE+D3 relaxation (38 atoms, 30 k-points, 6 steps): 8 s on 16 vCPUs (AMD EPYC).", "revPBE+D3 single point with band energies (38 atoms, 32 k-points, bands at 58 k-points): 36 s on 16 vCPUs (AMD EPYC).", "revPBE+D3 single point with band energies (38 atoms, 32 k-points, bands at 4 k-points): 9 s on 4 vCPUs (AMD EPYC).", "s-dftd3, D3 dispersion energies at several volumes (38 atoms): 1 s on 4 vCPUs (Intel Xeon).", "Together these used 16 vCPU-minutes."]}}